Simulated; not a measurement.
{"formula": "Ba2TaVS6", "space_group": "C2/m", "property": "Bader charges", "method": {"name": "r²SCAN, with Bader's analysis of the density", "program": "our DFT code", "known_error": "In our tests on over 100 crystals, our DFT code's and VASP's mean charges of an element differed by 0.01 e in the median, and by about 0.3 e at most, in perchlorates, where our DFT code's match a calculation with all the electrons."}, "notes": ["Sites are numbered by element in the order of the structure's list, and are given only where an element's atoms differ by 0.05 e or more.", "A Bader charge is not an oxidation state: in a salt it's usually smaller, and in an alloy it also counts how the atoms share the space.", "Our own script averages the atoms' charges, and gives any maximum of the density on a bond between two like atoms of a non-metal or metalloid to those atoms.", "The values leave out spin–orbit coupling.", "The remaining notes are on the crystal's structure and ground state.", "r²SCAN can choose the wrong magnetic order, or give one to a crystal that really has none."], "caution": "The crystal's structure or ground state is in some doubt; see the notes after the results.", "values": {"mean_charges_e": {"Ba": 1.55, "Ta": 2.2, "V": 1.55, "S": -1.14}, "charges_of_unlike_sites_e": {"Ta1": 2.23, "Ta2": 2.17}, "mean_basin_volumes_Å3": {"Ba": 26.1, "Ta": 11.7, "V": 9.4, "S": 26.3}}, "structure": {"cell": {"a": 11.902, "b": 6.807, "c": 12.315, "beta": 112}, "sites": [["Ba", "4i", 0.1282, 0, 0.3698], ["Ba", "4i", 0.2869, 0, 0.8753], ["Ta", "2a", 0, 0, 0], ["Ta", "2d", 0, 0.5, 0.5], ["V", "4i", 0.425, 0, 0.2448], ["S", "4i", 0.2186, 0, 0.0991], ["S", "4i", 0.3664, 0, 0.6087], ["S", "8j", 0.016, 0.2507, 0.8654], ["S", "8j", 0.1224, 0.2537, 0.6397]], "relaxed_in": "r²SCAN", "starting_structure": "a calculated one from the Alexandria database"}, "ground_state": {"method": "r²SCAN", "program": "our DFT code", "energy_above_hull_meV_per_atom": 25, "magnetic_order": "antiferromagnetic", "kind_of_order_is_decided_in_this_method": false}, "notes_on_the_results": {"notes": ["The remaining notes are on the crystal's structure and ground state.", "The crystal's relaxation began in space group R-3m with 20 atoms in the primitive cell, and didn't keep that symmetry.", "The magnetic order is undecided, since the states that were compared may fill their orbitals differently.", "The ground state's band edges weren't searched for again with spin–orbit coupling, so its gap with that may be too wide.", "Calculated moments can open a gap as narrow as this crystal's in one that is really a metal, as r²SCAN's do in TaSe₂, though a real gap may also be wider."]}, "run_times": {"this_property": ["Our DFT code, r²SCAN single point with Bader charges (40 atoms, 48 k-points, spin-polarised): 1.7 min on 16 vCPUs (AMD EPYC)."]}}